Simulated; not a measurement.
{"formula": "CsRbIn2I8", "space_group": "R-3", "property": "refractive index and optical absorption", "method": {"name": "r²SCAN with spin–orbit coupling, by independent particles, with the shift that would give HSE06's gap without the coupling, and without excitons, local fields or phonons", "program": "dft", "known_error": "In our tests it missed 15 measured gaps of compounds of Tl, Pb or Bi by 0.4 eV on average, mostly too low, and eight refractive indices were 4% too high."}, "notes": ["Each transition is smeared by 0.1 eV, which limits how well an onset is placed.", "The onsets share the error of HSE06's gap. In our tests on 31 oxides and halides of Zn, Cd, Ga, In, Ge, Sn or Sb, HSE06's gap was nearly always narrower than the measured one, by 0.55 eV on average.", "The remaining notes are on the crystal's structure and ground state.", "The gap of a halide in r²SCAN+rVV10 is typically 25 to 35% too narrow, by our tests.", "With spin–orbit coupling a gap in r²SCAN+rVV10 is usually too narrow, so it needn't be nearer the real one than the gap without."], "values": {"refractive_index_at_long_wavelengths": 1.93, "electronic_permittivity": 3.74, "refractive_index_at_589_nm": 2.02, "refractive_index_at_589_nm_by_polarisation": {"across c": 2.03, "along c": 1.99}, "birefringence_at_long_wavelengths": 0.028, "birefringence_at_589_nm": 0.041, "abbe_number": 13, "onset_of_direct_absorption_at_1_per_μm_eV": 3.22, "onset_above_band_gap_eV": 0.04, "onset_of_direct_absorption_at_10_per_μm_eV": 3.61, "direct_absorption_at_589_nm_per_μm": 0, "efficiency_of_an_ideal_solar_cell_0.5_μm_thick_by_direct_absorption_percent": 2.7}, "structure": {"cell": {"a": 7.852, "c": 32.203}, "sites": [["Cs", "3a", 0, 0, 0], ["Rb", "3b", 0, 0, 0.5], ["In", "6c", 0, 0, 0.2577], ["I", "6c", 0, 0, 0.3421], ["I", "18f", 0.0223, 0.3962, 0.5629]], "relaxed_in": "r²SCAN+rVV10", "starting_structure": "a calculated one from the Alexandria database"}, "ground_state": {"method": "r²SCAN+rVV10", "program": "dft", "energy_above_hull_meV_per_atom": 18, "magnetic_order": "none"}, "notes_on_the_results": {"notes": ["Every transition is moved up by 0.53 eV, which without the coupling would make the least direct gap 3.46 eV, as in HSE06. The coupling narrows r²SCAN's least direct gap by 0.28 eV, to 2.65 eV, which the shift makes 3.18 eV. It narrows r²SCAN's band gap by 0.28 eV, and the same change turns the 3.46 eV in HSE06 into 3.18 eV.", "Some polarisation reaches 1 per μm at 3.19 eV, and at 3.35 eV all of them do, a spread of 0.16 eV. By axis, it is first reached at 3.19 eV across c and 3.35 eV along c.", "Up to 10 eV, the mean ε₂, smoothed by 0.1 eV, has peaks of 2.6 at 3.8 eV, 5.5 at 6.3 eV and 4.9 at 8.2 eV.", "Sunlight (AM1.5G) offers 1.1 mA/cm² above the band gap of 3.18 eV, of which a film 500 nm thick on a mirror, with no reflection at its front, absorbs 1.0. With only the radiative loss of a perfect absorber with that gap, a film's efficiency would be 2.7%.", "Without the coupling, by the same functional and shift, absorption would reach 1 per μm at 3.46 eV, which is at its band gap of 3.46 eV; the spread between polarisations would be 0.17 eV; the index at 589 nm would be 2.01; the Abbe number would be 14.6; a film's efficiency would be 1.3%."]}, "run_times": {"this_property": ["r²SCAN single point, 2 runs (12 atoms): 13 s (25 k-points) and 30 s (81 k-points) on 4 vCPUs (Intel Xeon).", "r²SCAN single point with band energies (12 atoms, 25 k-points, bands at 32 k-points): 13 s on 16 vCPUs (Intel Xeon).", "r²SCAN single point with band energies (12 atoms, 25 k-points, bands at 3 k-points): 16 s on 4 vCPUs (Intel Xeon).", "HSE06 single point with band energies (12 atoms, 25 k-points, bands at 3 k-points): 57 s on 16 vCPUs (Intel Xeon).", "r²SCAN+SOC single point with band energies (12 atoms, 25 k-points, with a search for the band edges over many further k-points): 20 s on 16 vCPUs (Intel Xeon).", "r²SCAN+SOC single point with independent-particle optics (12 atoms, 81 k-points, 648-point k-mesh for the optics, 368 bands): 7.3 min on 16 vCPUs (AMD EPYC).", "r²SCAN single point with independent-particle optics (12 atoms, 81 k-points, 648-point k-mesh for the optics, 184 bands): 49 s on 16 vCPUs (AMD EPYC).", "r²SCAN single point with independent-particle optics (12 atoms, 32 k-points, 184 bands, k·p interpolation between the k-points): 2.1 min on 4 vCPUs (Intel Xeon).", "Together these used 2.8 vCPU-hours."]}}